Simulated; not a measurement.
{"material": "Pm-3m YZn(110) on P6/mmm NbAu₂(10-11)", "family": "joints between two conductors", "design": {"substrate": "NbAu2", "film": "YZn", "fit": 1}, "method": "One abrupt interface between two stoichiometric slabs in vacuum, at 0 K, with the film strained to the substrate. Indices are on the axes of each space group's standard setting. Each crystal was relaxed beforehand in r²SCAN+rVV10 in VASP. The learned potential PET-MAD ranked its faces and endings, and with D3 chose the arrangement, and but for magnetic metals and some other magnets set the film's thinning and inner displacements and each slab's far face, which DFT holds as they are. r²SCAN+rVV10 in our DFT code (PAW, 480 eV, dipole correction) relaxed up to 6 Å on each side of the interface, and the same atoms of each slab alone, for up to three pairs of endings. The values are those of the pair with the highest work of separation less the cost of its two cuts, which is the potential's less what the bare slabs gain in DFT.", "check_against_measurements": {"summary": "The works were compared with published values for 30 pairs. The 6 pairs of solid elements, whose values rest on estimated surface energies, were 0.27 J/m² off (root mean square), but the 24 of a metal on a carbide, nitride or boride, mostly measured as liquid drops and then raised by 28% (the median by which the solid metals' calculated surface energies exceed their liquids' measured surface tensions), were 1.3 J/m² too high on average, and their differences hardly beat predicting none (1.15 against 1.26 J/m²). The work functions of 41 faces, nearly all of elements, were 0.31 eV off, and 0.11 eV too low on average. Works between other compounds, and the distance, are unchecked. About a fifth of the library was added after this comparison: most of its magnets, ordered alloys and semimetals, every crystal of over 24 atoms, and those with Pr, Nd or a noble gas.", "properties": {"work of separation": {"bar": "missed, with an error in a change of 1.18 J/m², against a bar of 0.45 and 1.44 for predicting no change", "least_change_taken_as_resolved": "1.45 J/m²"}, "contact potential": {"bar": "missed, with an error in a change of 0.41 eV, against a bar of 0.30 and 0.82 for predicting no change", "least_change_taken_as_resolved": "0.45 eV"}}}, "warnings": ["Nothing tests how far the two crystals would react in time, or whether this interface could be grown. Other faces, endings or oxygen contents can give very different values."], "caution": "Some of these results are doubtful; see the notes after them.", "substrate": {"formula": "NbAu2", "space_group": "P6/mmm", "lattice_lengths_A": [4.65, 4.65, 2.733], "face": "(10-11)", "cells_in_the_ending": 1, "outer_planes_before_relaxing": "Au, Nb at 0.4 Å, Au at 0.8 Å, Au at 2.3 Å", "on_the_relaxed_bare_face": "each element's outermost atom lies at a depth of 0.0 Å for Au and 0.6 Å for Nb", "bare_work_function_eV": 4.79}, "film": {"formula": "YZn", "space_group": "Pm-3m", "lattice_lengths_A": [3.553, 3.553, 3.553], "face": "(110)", "cells_in_the_ending": 1, "outer_planes_before_relaxing": "YZn, YZn at 2.5 Å", "on_the_relaxed_bare_face": "each element's outermost atom lies at a depth of 0.0 Å for Y and 0.2 Å for Zn", "note": "The lattice lengths are the unstrained crystal's, and the bare levels the strained film's.", "bare_work_function_eV": 3.6}, "fit": "4 cells of YZn(110) on 3 of NbAu₂(10-11), with [1-1-2] along [1-10-1], in 67.9 Å² and 94 atoms; the film is strained by −1.8% and −3.1% in the plane and +1.8% along its normal", "values": {"work_of_separation_J_per_m2": 3.24, "shortest_distance_across_A": 2.53, "contact_potential_eV": -1.19}, "standard_errors": {}, "definitions": {"work_of_separation_J_per_m2": "The energy to part the interface into two relaxed slabs, with the film still strained.", "shortest_distance_across_A": "The shortest distance between an atom of the substrate and one of the film.", "contact_potential_eV": "The film's work function less the substrate's, on the bare faces that join."}, "search": ["the learned potential PET-MAD, with D3's dispersion, relaxed 32 placings, and has a work of separation of 3.47 J/m² for this one", "NbAu₂ ends, before relaxing and in one cell of its face, in Au, Nb at 0.4 Å, Au at 0.8 Å, Au at 2.3 Å", "YZn ends, before relaxing and in one cell of its face, in YZn, YZn at 2.5 Å"], "other_endings": [], "bonding": "shortest distance across 2.53 Å (Zn–Au, the film's atom first); contacts within 1.17 times their covalent radii and 0.7 Å of both atoms' shortest: Zn–Au 11.8 per nm² at 2.53–2.87 Å, Y–Au 19.1 per nm² at 2.70–3.28 Å, Zn–Nb 8.8 per nm² at 2.81–3.08 Å, Y–Nb 5.9 per nm² at 3.01–3.30 Å", "structure": {"cell_A": [[6.976, 4.867, 0.0], [-6.976, 4.867, 0.0], [0.0, 0.0, 38.4]], "symbols": "Au Nb Au Au Nb Au Au Nb Au Au Nb Au Au Nb Au Au Nb Au Au Nb Au Au Nb Au Au Nb Au Au Nb Au Au Nb Au Au Nb Au Au Nb Au Au Nb Au Au Nb Au Au Nb Au Au Nb Au Au Nb Au Y Zn Y Zn Y Zn Y Zn Y Zn Y Zn Y Zn Y Zn Y Zn Y Zn Y Zn Y Zn Y Zn Y Zn Y Zn Y Zn Y Zn Y Zn Y Zn Y Zn", "substrate_atoms": 54, "positions_from_the_learned_potential_A": [[-4.65, 4.68, 7.04], [-0.0, 7.76, 7.59], [2.33, 6.01, 7.57], [2.32, 8.05, 9.35], [-0.0, 6.2, 9.64], [-0.0, 9.22, 10.01], [2.33, 6.49, 11.59], [-4.65, 4.61, 11.94], [0.0, 7.59, 12.32], [2.33, 4.95, 13.83], [2.31, 7.95, 14.17], [0.0, 6.08, 14.59], [-0.18, 8.31, 16.15], [2.23, 6.39, 16.45], [-4.69, 4.47, 16.81], [-0.19, 6.68, 18.52], [-2.32, 4.6, 18.48], [2.36, 7.75, 19.07], [4.65, 4.68, 7.04], [2.32, 2.9, 7.59], [-2.32, 6.01, 7.57], [-2.33, 8.05, 9.35], [-4.65, 6.2, 9.64], [2.32, 4.35, 10.01], [-2.33, 6.49, 11.59], [4.65, 4.61, 11.94], [2.33, 2.73, 12.32], [-2.33, 4.95, 13.83], [-2.32, 7.91, 14.12], [-4.65, 6.08, 14.59], [2.5, 3.45, 16.15], [-2.32, 6.21, 16.41], [4.65, 3.67, 17.91], [2.52, 1.81, 18.51], [-6.83, 4.9, 18.65], [4.65, 4.84, 20.41], [0.0, 4.68, 7.04], [-2.33, 2.9, 7.59], [0.0, 1.14, 7.57], [-0.0, 3.18, 9.35], [4.65, 6.2, 9.64], [-2.33, 4.35, 10.01], [-0.0, 1.63, 11.59], [0.0, 4.61, 11.94], [-2.33, 2.73, 12.32], [-0.0, 0.08, 13.83], [0.02, 3.08, 14.17], [4.65, 5.8, 14.84], [-2.32, 3.33, 15.99], [0.1, 1.53, 16.45], [0.04, 4.47, 16.81], [4.65, 6.46, 18.1], [2.18, 4.9, 18.65], [-0.03, 2.88, 19.07], [-2.33, 2.81, 31.36], [-4.07, 5.24, 31.17], [-2.33, 5.24, 28.73], [2.91, 7.68, 28.87], [-2.32, 2.81, 26.22], [-4.07, 5.24, 26.22], [-2.33, 5.24, 23.63], [2.91, 7.57, 23.54], [-2.33, 2.98, 21.0], [-4.51, 5.05, 20.66], [1.16, 2.81, 31.36], [-0.58, 5.24, 31.17], [1.16, 5.24, 28.73], [-0.58, 2.81, 28.87], [1.16, 2.81, 26.22], [-0.58, 5.24, 26.22], [1.04, 5.25, 23.75], [-0.58, 2.71, 23.54], [1.76, 3.0, 21.31], [-0.14, 5.04, 20.67], [1.16, 7.67, 31.36], [6.39, 5.24, 31.17], [-5.81, 5.24, 28.73], [-0.58, 7.68, 28.87], [1.16, 7.68, 26.22], [6.39, 5.24, 26.22], [-5.69, 5.25, 23.75], [-0.65, 7.67, 23.89], [0.57, 7.87, 21.3], [-0.14, 0.95, 21.27], [-2.33, 7.67, 31.36], [2.9, 5.24, 31.17], [4.65, 5.24, 28.73], [2.91, 2.81, 28.87], [-2.32, 7.68, 26.22], [2.91, 5.24, 26.22], [4.65, 5.12, 23.39], [2.97, 2.8, 23.89], [-2.32, 6.95, 20.6], [2.47, 5.82, 21.28]], "relaxed_positions_A": [[-4.65, 4.68, 7.04], [-0.0, 7.76, 7.59], [2.33, 6.01, 7.57], [2.32, 8.05, 9.35], [-0.0, 6.2, 9.64], [-0.0, 9.22, 10.01], [2.33, 6.49, 11.59], [-4.65, 4.61, 11.94], [0.0, 7.59, 12.32], [2.33, 4.95, 13.83], [2.31, 7.97, 14.14], [-0.0, 6.07, 14.59], [-0.08, 8.29, 16.13], [2.26, 6.38, 16.46], [-4.66, 4.5, 16.84], [-0.19, 6.75, 18.49], [-2.32, 4.71, 18.5], [2.36, 7.78, 19.1], [4.65, 4.68, 7.04], [2.32, 2.9, 7.59], [-2.32, 6.01, 7.57], [-2.33, 8.05, 9.35], [-4.65, 6.2, 9.64], [2.32, 4.35, 10.01], [-2.33, 6.49, 11.59], [4.65, 4.61, 11.94], [2.33, 2.73, 12.32], [-2.33, 4.95, 13.83], [-2.33, 7.97, 14.13], [-4.65, 6.07, 14.59], [2.41, 3.42, 16.13], [-2.32, 6.28, 16.42], [4.65, 3.9, 17.65], [2.52, 1.89, 18.49], [-6.83, 4.94, 18.63], [4.65, 4.95, 20.31], [0.0, 4.68, 7.04], [-2.33, 2.9, 7.59], [0.0, 1.14, 7.57], [-0.0, 3.18, 9.35], [4.65, 6.2, 9.64], [-2.33, 4.35, 10.01], [-0.0, 1.63, 11.59], [0.0, 4.61, 11.94], [-2.33, 2.73, 12.32], [0.0, 0.08, 13.83], [0.01, 3.1, 14.14], [4.65, 5.9, 14.73], [-2.32, 3.37, 15.99], [0.06, 1.52, 16.46], [0.01, 4.5, 16.83], [4.65, 6.6, 18.11], [2.18, 4.94, 18.63], [-0.04, 2.91, 19.1], [-2.33, 2.94, 31.35], [-4.07, 5.37, 31.16], [-2.33, 5.37, 28.71], [2.91, 7.81, 28.85], [-2.32, 2.94, 26.21], [-4.07, 5.37, 26.21], [-2.32, 5.38, 23.53], [2.92, 7.65, 23.58], [-2.32, 3.09, 21.03], [-4.49, 5.15, 20.62], [1.16, 2.94, 31.35], [-0.58, 5.37, 31.16], [1.16, 5.37, 28.71], [-0.58, 2.94, 28.85], [1.16, 2.94, 26.21], [-0.58, 5.37, 26.21], [1.07, 5.33, 23.75], [-0.59, 2.78, 23.58], [1.71, 3.09, 21.32], [-0.16, 5.15, 20.62], [1.16, 7.8, 31.35], [6.39, 5.37, 31.16], [-5.81, 5.37, 28.71], [-0.58, 7.81, 28.85], [1.16, 7.81, 26.21], [6.4, 5.37, 26.21], [-5.72, 5.33, 23.75], [-0.64, 7.76, 23.89], [0.61, 7.95, 21.32], [-0.17, 1.02, 21.26], [-2.33, 7.8, 31.35], [2.91, 5.37, 31.16], [4.65, 5.37, 28.71], [2.91, 2.94, 28.85], [-2.32, 7.81, 26.21], [2.91, 5.37, 26.21], [4.65, 5.2, 23.37], [2.96, 2.89, 23.89], [-2.32, 7.12, 20.49], [2.5, 5.88, 21.26]], "largest_force_eV_per_A": 0.059}, "notes_on_the_results": {"warnings": ["The joined cell has rearranged, moving an atom of Au in NbAu₂ by 2.3 Å, and another search could end elsewhere."]}, "run_times": ["structure search with the learned potential PET-MAD and D3 (94 atoms): 226 s on 16 vCPUs (AMD EPYC).", "r²SCAN+rVV10 relaxation of a slab in our DFT code, 3 runs (40 to 94 atoms): 22 to 490 s each on 16 vCPUs (AMD EPYC, Intel Xeon).", "r²SCAN+rVV10 single point of a slab in our DFT code, 3 runs (40 to 94 atoms): 21 to 227 s each on 16 vCPUs (AMD EPYC, Intel Xeon)."]}